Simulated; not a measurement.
{"formula": "C8H10N2OS", "space_group": "P-1", "property": "band gap", "method": {"name": "HSE06, without phonons or spin–orbit coupling, but for the values that name the coupling", "program": "dft", "known_error": "In our tests on crystals of molecules or rare-gas atoms, HSE06's gap was 2 to 4.6 eV narrower than our G₀W₀'s and 3.8 narrower than one measured band gap, though 0.3 above one edge of absorption."}, "notes": ["HSE06's band edges were sought on its k-mesh, at points where the ground state's bands lie at or near their edges, and where its own levels pointed to a narrower gap. So a place that symmetry doesn't fix is usually taken from those bands, and is only rough.", "Coordinates of k are in the reciprocal axes of the conventional cell."], "values": {"band_gap_eV": 4.35, "gap_type": "indirect", "valence_top_at": "zone-boundary point k = (0.5, 0, 0.5)", "conduction_bottom_at": "near k = (0.15, −0.11, 0.2)", "least_direct_gap_eV": 4.44, "least_direct_gap_at": "near k = (0.3, −0.01, 0.26)", "band_gap_with_spin_orbit_eV": 4.34}, "structure": {"cell": {"a": 6.675, "b": 8.339, "c": 8.817, "alpha": 65.04, "beta": 70.55, "gamma": 82.09}, "sites": [["C", "2i", 0.0045, 0.0049, 0.2827], ["C", "2i", 0.0065, 0.7643, 0.9876], ["C", "2i", 0.0259, 0.5141, 0.2513], ["C", "2i", 0.082, 0.3908, 0.869], ["C", "2i", 0.2033, 0.824, 0.9661], ["C", "2i", 0.2253, 0.5713, 0.2283], ["C", "2i", 0.3121, 0.7266, 0.0862], ["C", "2i", 0.3928, 0.3086, 0.4037], ["H", "2i", 0.0335, 0.1001, 0.7466], ["H", "2i", 0.0466, 0.6042, 0.6361], ["H", "2i", 0.1151, 0.9546, 0.3591], ["H", "2i", 0.1406, 0.949, 0.6441], ["H", "2i", 0.2355, 0.4359, 0.8529], ["H", "2i", 0.2734, 0.9451, 0.8574], ["H", "2i", 0.274, 0.2598, 0.2398], ["H", "2i", 0.3937, 0.5539, 0.3965], ["H", "2i", 0.3961, 0.0822, 0.3714], ["H", "2i", 0.4656, 0.7726, 0.0695], ["O", "2i", 0.109, 0.1501, 0.1253], ["N", "2i", 0.3372, 0.4794, 0.3517], ["N", "2i", 0.3417, 0.2088, 0.3375], ["S", "2i", 0.472, 0.779, 0.4452]], "relaxed_in": "r²SCAN+rVV10", "starting_structure": "a measured one from the Crystallography Open Database"}, "ground_state": {"method": "r²SCAN+rVV10", "program": "dft", "energy_above_hull_meV_per_atom": 181, "band_gap_eV": 3.55, "magnetic_order": "none"}, "notes_on_the_results": {"notes": ["The gap with spin–orbit coupling is HSE06's, less the 0.01 eV that the coupling takes from the gap in r²SCAN on this structure."]}, "run_times": {"this_property": ["HSE06 single point with band energies (44 atoms, 12 k-points, bands at 7 k-points): 22 s on 16 vCPUs (AMD EPYC).", "r²SCAN single point, 2 runs (44 atoms): 7 s (36 k-points) and 15 s (96 k-points) on 16 vCPUs (AMD EPYC).", "r²SCAN single point with band energies, 3 runs (44 atoms, 36 k-points): from 9 s (bands at 30 k-points) to 18 s (bands at 97 k-points) on 16 vCPUs (AMD EPYC), summing to 44 s.", "r²SCAN+SOC single point with band energies (44 atoms, 36 k-points, with a search for the band edges over many further k-points): 26 s on 16 vCPUs (AMD EPYC).", "Together these used 30 vCPU-minutes.", "Of these, the runs added for a study of the band edges with spin–orbit coupling (methods run: r²SCAN, r²SCAN+SOC) used 25 vCPU-minutes.", "A calculation may also rest on runs that weren't added for it."]}}